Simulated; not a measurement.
{"series": "Ions by the loss of H from GeH(OH)ₙ, in the gas", "what_changes": "the number of OH ligands, n", "about": "These values are gathered from the members' own records, and the series may have further members that aren't given here. A pair of members is compared in the methods that have both. The methods disagree on it if two put it in opposite orders, each by more than any stated margin, and it's otherwise too close to tell if one is within that margin. Signs are counted likewise. A percentage is null where the mean size is within the margin. Agreement between methods doesn't show that they're right.", "quantities": [{"quantity": "the threshold at 0 K of dissociative attachment, with the electron on what is lost, in eV", "methods_and_checks": ["A threshold is the least energy that an electron has to bring for the parts at rest, with no barrier or resonance calculated, and a negative one means that the step gives out energy. Single points in PySCF, in a triple-zeta basis with diffuse functions (quadruple zeta for CCSD(T)), on ωB97X-D3(BJ) structures, with a shared spin–orbit shift and, unless the value is vertical, zero-point energy. A member may never have been made. Each ion has the lowest form that any start reached. Other isomers weren't searched for, and may lie lower. Thresholds of attachment aren't checked against measurements."], "members": [{"member": "e⁻ + GeH → Ge + H⁻", "note": "One determinant may give only part of the spin–orbit lowering of the free Ge, so thresholds that produce it may be too high.", "ωB97M-V": 2.04, "PBE0-D3(BJ)": 2.15, "r²SCAN-D4": 2.13, "B2GP-PLYP-D3(BJ)": 2.23, "CCSD(T)": 2.07}, {"member": "e⁻ + GeH(OH) → Ge(OH) + H⁻", "ωB97M-V": 2.08, "PBE0-D3(BJ)": 2.17, "r²SCAN-D4": 2.12, "B2GP-PLYP-D3(BJ)": 2.27, "CCSD(T)": 2.16}, {"member": "e⁻ + GeH(OH)2 → Ge(OH)2 + H⁻", "ωB97M-V": 0.24, "PBE0-D3(BJ)": 0.52, "r²SCAN-D4": 0.52, "B2GP-PLYP-D3(BJ)": 0.51, "CCSD(T)": 0.34}, {"member": "e⁻ + GeH(OH)3 → Ge(OH)3 + H⁻", "ωB97M-V": 2.71, "PBE0-D3(BJ)": 2.77, "r²SCAN-D4": 2.65, "B2GP-PLYP-D3(BJ)": 2.95, "CCSD(T)": 2.88}], "agreement": {"margin": 0.05, "all methods": {"on_each_member's_sign": {"agree": 4, "disagree": 0}, "on_each_pair's_order": {"agree": 5, "disagree": 0, "too_close_to_tell": 1}}, "PBE0-D3(BJ) against ωB97M-V": {"on_each_member's_sign": {"agree": 4, "disagree": 0}, "on_each_pair's_order": {"agree": 5, "disagree": 0, "too_close_to_tell": 1}, "mean_difference": 0.135, "mean_absolute_difference_as_percent_of_the_mean_size": 7.6, "mean_absolute_difference_in_changes_between_members_as_percent_of_their_mean_size": 9.1}, "r²SCAN-D4 against ωB97M-V": {"on_each_member's_sign": {"agree": 4, "disagree": 0}, "on_each_pair's_order": {"agree": 5, "disagree": 0, "too_close_to_tell": 1}, "mean_difference": 0.0875, "mean_absolute_difference_as_percent_of_the_mean_size": 6.6, "mean_absolute_difference_in_changes_between_members_as_percent_of_their_mean_size": 14.4}, "B2GP-PLYP-D3(BJ) against ωB97M-V": {"on_each_member's_sign": {"agree": 4, "disagree": 0}, "on_each_pair's_order": {"agree": 5, "disagree": 0, "too_close_to_tell": 1}, "mean_difference": 0.223, "mean_absolute_difference_as_percent_of_the_mean_size": 12.6, "mean_absolute_difference_in_changes_between_members_as_percent_of_their_mean_size": 3.9}, "CCSD(T) against ωB97M-V": {"on_each_member's_sign": {"agree": 4, "disagree": 0}, "on_each_pair's_order": {"agree": 5, "disagree": 0, "too_close_to_tell": 1}, "mean_difference": 0.095, "mean_absolute_difference_as_percent_of_the_mean_size": 5.4, "mean_absolute_difference_in_changes_between_members_as_percent_of_their_mean_size": 5.9}}}, {"quantity": "the threshold at 0 K of dissociative ionisation, in eV", "methods_and_checks": ["A threshold is the least energy that an electron has to bring for the parts at rest, with no barrier or resonance calculated, and a negative one means that the step gives out energy. Single points in PySCF, in a triple-zeta basis with diffuse functions (quadruple zeta for CCSD(T)), on ωB97X-D3(BJ) structures, with a shared spin–orbit shift and, unless the value is vertical, zero-point energy. A member may never have been made. Each ion has the lowest form that any start reached. Other isomers weren't searched for, and may lie lower. The check that follows covers only the members that are marked as within it. On 16 measured thresholds of dissociative ionisation (of halomethanes, three hydrides and three carbonyls), ωB97M-V is off by a mean of 0.25 eV (2.1%), which passes the limit of 3% that was set beforehand, as do its trends."], "members": [{"member": "e⁻ + GeH → Ge⁺ + H + 2 e⁻", "ωB97M-V": 10.46, "PBE0-D3(BJ)": 10.56, "r²SCAN-D4": 10.76, "B2GP-PLYP-D3(BJ)": 10.45, "CCSD(T)": 10.59}, {"member": "e⁻ + GeH(OH) → Ge(OH)⁺ + H + 2 e⁻", "ωB97M-V": 9.62, "PBE0-D3(BJ)": 9.67, "r²SCAN-D4": 9.77, "B2GP-PLYP-D3(BJ)": 9.6, "CCSD(T)": 9.76}, {"member": "e⁻ + GeH(OH)2 → Ge(OH)2⁺ + H + 2 e⁻", "ωB97M-V": 10.72, "PBE0-D3(BJ)": 10.68, "r²SCAN-D4": 10.72, "B2GP-PLYP-D3(BJ)": 10.7, "CCSD(T)": 10.84}, {"member": "e⁻ + GeH(OH)3 → Ge(OH)3⁺ + H + 2 e⁻", "ωB97M-V": 11.16, "PBE0-D3(BJ)": 11.07, "r²SCAN-D4": 11.13, "B2GP-PLYP-D3(BJ)": 11.11, "CCSD(T)": 11.22}], "agreement": {"margin": 0.05, "all methods": {"on_each_member's_sign": {"agree": 4, "disagree": 0}, "on_each_pair's_order": {"agree": 5, "disagree": 0, "too_close_to_tell": 1}}, "PBE0-D3(BJ) against ωB97M-V": {"on_each_member's_sign": {"agree": 4, "disagree": 0}, "on_each_pair's_order": {"agree": 6, "disagree": 0}, "mean_difference": 0.005, "mean_absolute_difference_as_percent_of_the_mean_size": 0.7, "mean_absolute_difference_in_changes_between_members_as_percent_of_their_mean_size": 13.5}, "r²SCAN-D4 against ωB97M-V": {"on_each_member's_sign": {"agree": 4, "disagree": 0}, "on_each_pair's_order": {"agree": 5, "disagree": 0, "too_close_to_tell": 1}, "mean_difference": 0.105, "mean_absolute_difference_as_percent_of_the_mean_size": 1.1, "mean_absolute_difference_in_changes_between_members_as_percent_of_their_mean_size": 23.4}, "B2GP-PLYP-D3(BJ) against ωB97M-V": {"on_each_member's_sign": {"agree": 4, "disagree": 0}, "on_each_pair's_order": {"agree": 6, "disagree": 0}, "mean_difference": -0.025, "mean_absolute_difference_as_percent_of_the_mean_size": 0.2, "mean_absolute_difference_in_changes_between_members_as_percent_of_their_mean_size": 2.5}, "CCSD(T) against ωB97M-V": {"on_each_member's_sign": {"agree": 4, "disagree": 0}, "on_each_pair's_order": {"agree": 6, "disagree": 0}, "mean_difference": 0.112, "mean_absolute_difference_as_percent_of_the_mean_size": 1.1, "mean_absolute_difference_in_changes_between_members_as_percent_of_their_mean_size": 5.1}}}, {"quantity": "the threshold at 0 K of dissociative attachment, with the electron on what remains, in eV", "methods_and_checks": ["A threshold is the least energy that an electron has to bring for the parts at rest, with no barrier or resonance calculated, and a negative one means that the step gives out energy. Single points in PySCF, in a triple-zeta basis with diffuse functions (quadruple zeta for CCSD(T)), on ωB97X-D3(BJ) structures, with a shared spin–orbit shift and, unless the value is vertical, zero-point energy. A member may never have been made. Each ion has the lowest form that any start reached. Other isomers weren't searched for, and may lie lower. Thresholds of attachment aren't checked against measurements."], "members": [{"member": "e⁻ + GeH → Ge⁻ + H", "ωB97M-V": 1.65, "PBE0-D3(BJ)": 1.42, "r²SCAN-D4": 1.37, "B2GP-PLYP-D3(BJ)": 1.58, "CCSD(T)": 1.52}, {"member": "e⁻ + GeH(OH) → Ge(OH)⁻ + H", "ωB97M-V": 2.31, "PBE0-D3(BJ)": 2.08, "r²SCAN-D4": 2.05, "B2GP-PLYP-D3(BJ)": 2.24, "CCSD(T)": 2.28}, {"member": "e⁻ + GeH(OH)2 → Ge(OH)2⁻ + H", "ωB97M-V": 0.97, "PBE0-D3(BJ)": 0.96, "r²SCAN-D4": 1.02, "B2GP-PLYP-D3(BJ)": 0.98, "CCSD(T)": 1.01}, {"member": "e⁻ + GeH(OH)3 → Ge(OH)3⁻ + H", "ωB97M-V": 0.93, "PBE0-D3(BJ)": 0.98, "r²SCAN-D4": 0.98, "B2GP-PLYP-D3(BJ)": 1.0, "CCSD(T)": 1.08}], "agreement": {"margin": 0.05, "all methods": {"on_each_member's_sign": {"agree": 4, "disagree": 0}, "on_each_pair's_order": {"agree": 5, "disagree": 0, "too_close_to_tell": 1}}, "PBE0-D3(BJ) against ωB97M-V": {"on_each_member's_sign": {"agree": 4, "disagree": 0}, "on_each_pair's_order": {"agree": 5, "disagree": 0, "too_close_to_tell": 1}, "mean_difference": -0.105, "mean_absolute_difference_as_percent_of_the_mean_size": 8.9, "mean_absolute_difference_in_changes_between_members_as_percent_of_their_mean_size": 22.0}, "r²SCAN-D4 against ωB97M-V": {"on_each_member's_sign": {"agree": 4, "disagree": 0}, "on_each_pair's_order": {"agree": 5, "disagree": 0, "too_close_to_tell": 1}, "mean_difference": -0.11, "mean_absolute_difference_as_percent_of_the_mean_size": 10.9, "mean_absolute_difference_in_changes_between_members_as_percent_of_their_mean_size": 27.0}, "B2GP-PLYP-D3(BJ) against ωB97M-V": {"on_each_member's_sign": {"agree": 4, "disagree": 0}, "on_each_pair's_order": {"agree": 5, "disagree": 0, "too_close_to_tell": 1}, "mean_difference": -0.015, "mean_absolute_difference_as_percent_of_the_mean_size": 3.8, "mean_absolute_difference_in_changes_between_members_as_percent_of_their_mean_size": 10.4}, "CCSD(T) against ωB97M-V": {"on_each_member's_sign": {"agree": 4, "disagree": 0}, "on_each_pair's_order": {"agree": 5, "disagree": 0, "too_close_to_tell": 1}, "mean_difference": 0.0075, "mean_absolute_difference_as_percent_of_the_mean_size": 6.0, "mean_absolute_difference_in_changes_between_members_as_percent_of_their_mean_size": 18.9}}}]}